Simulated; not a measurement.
{"formula": "MgAu2HF11", "space_group": "P2_1/c", "property": "refractive index and optical absorption", "method": {"name": "r²SCAN+rVV10 by independent particles, moved to HSE06's gap, without excitons, local fields, phonons or spin–orbit coupling", "program": "dft", "known_error": "In our tests on 54 crystals with direct gaps over 1.2 eV, it missed the refractive index measured below the gap by 3% on average, while Abbe numbers were about a quarter too high, and absorption near the edge was often only half the measured."}, "notes": ["Local fields would lower the index and the absorption most for light polarised perpendicular to its layers. In our tests on four layered semiconductors, that index less the one within the layers was 0.2 to 0.6 too high, so a large birefringence may be half the real one, and a small one many times too small or of the wrong sign. If p, d or f levels of Au form a band edge, spin–orbit coupling mixes them, which can brighten a weak or forbidden transition, though not one that parity forbids.", "If this gap lies between the filled and the empty d levels of Au, excitations within that shell can absorb light far below it.", "The onsets share the error of HSE06's gap. In our one test on a compound with trivalent Cu, Ag or Au, the mixed-valent AgO, HSE06's gap was a few tenths of an eV narrower than the measured one, though it often overstates other metals' gaps between d levels.", "Coordinates of k are in the reciprocal axes of the conventional cell.", "The remaining notes are on the crystal's structure and ground state.", "In our tests on compounds of Rh, Ir, Pd, Pt or Au with oxygen or a halogen, the gap in r²SCAN+rVV10 was typically 30 to 50% narrower than HSE06's, which may itself be too wide.", "With spin–orbit coupling a gap in r²SCAN+rVV10 is usually too narrow, so it needn't be nearer the real one than the gap without."], "caution": "Some of these results are doubtful; see the notes after them.", "values": {"refractive_index_at_long_wavelengths": 1.65, "electronic_permittivity": 2.73, "refractive_index_at_589_nm": 1.69, "refractive_index_at_589_nm_by_polarisation": {"along b": 1.66, "at 7° from a": 1.7, "nearly perpendicular to the ab plane": 1.7}, "birefringence_at_long_wavelengths": 0.045, "birefringence_at_589_nm": 0.045, "abbe_number": 26, "onset_of_direct_absorption_at_1_per_μm_eV": 4.14, "onset_above_band_gap_eV": 0.07, "onset_of_direct_absorption_at_10_per_μm_eV": 4.52, "direct_absorption_at_589_nm_per_μm": 0, "efficiency_of_an_ideal_solar_cell_0.5_μm_thick_by_direct_absorption_percent": 0.0}, "structure": {"cell": {"a": 5.28, "b": 15.342, "c": 10.131, "beta": 90.61}, "sites": [["Mg", "4e", 0.0271, 0.2319, 0.1062], ["Au", "4e", 0.2695, 0.0228, 0.2447], ["Au", "4e", 0.4737, 0.7178, 0.6426], ["H", "4e", 0.0157, 0.5916, 0.9288], ["F", "4e", -0.0216, 0.1499, 0.5317], ["F", "4e", 0.0075, 0.5072, 0.8699], ["F", "4e", 0.0437, 0.11, 0.1716], ["F", "4e", 0.1577, 0.7399, 0.7306], ["F", "4e", 0.1334, 0.562, 0.6268], ["F", "4e", 0.2144, 0.1948, 0.9479], ["F", "4e", 0.2959, 0.702, 0.4779], ["F", "4e", 0.3445, 0.2326, 0.6921], ["F", "4e", 0.407, 0.1076, 0.3642], ["F", "4e", 0.4789, 0.5523, 0.3777], ["F", "4e", 0.4794, 0.5648, 0.8179]], "relaxed_in": "r²SCAN+rVV10", "starting_structure": "a calculated one from the Materials Project"}, "ground_state": {"method": "r²SCAN+rVV10", "program": "dft", "energy_above_hull_meV_per_atom": 5, "magnetic_order": "none"}, "notes_on_the_results": {"notes": ["Every transition is moved up by 1.57 eV, which makes the least direct gap 4.09 eV, as in HSE06. The band gap in HSE06 is 4.07 eV, and without phonons nothing is absorbed between the two.", "The transition across r²SCAN+rVV10's least direct gap, at the zone-boundary point k = (0.5, 0, 0), is forbidden or nearly so: its Kane energy 2|p|²/m is under 0.01 eV. The first transition at that point whose mean Kane energy is 1 eV or more lies 2.30 eV higher.", "The polarisations' onsets lie close together: their spread, from where one reaches 1 per μm to where all do, is 0.07 eV.", "Up to 11 eV, the mean ε₂, smoothed by 0.1 eV, has peaks of 1.0 at 4.6 eV, 2.4 at 6.3 eV, 8.2 at 7.6 eV and 3.2 at 8.2 eV.", "Spin–orbit coupling, which is left out, narrows the least direct gap by 0.17 eV, and may move the onsets by as much.", "In hindsight, the test on AgO probably shows no error of HSE06's.", "The remaining notes are on the crystal's structure and ground state.", "The ground state's band edges weren't searched for again with spin–orbit coupling, so its gap with that may be too wide."]}, "run_times": {"this_property": ["HSE06 single point with band energies (60 atoms, 12 k-points, bands at 7 k-points): 58 s on 32 vCPUs (AMD EPYC).", "r²SCAN+rVV10 single point with independent-particle optics (60 atoms, 24 k-points, 12-point k-mesh for the optics, 428 bands, k·p interpolation between the k-points): 92 s on 16 vCPUs (Intel Xeon).", "r²SCAN+rVV10 single point with independent-particle optics (60 atoms, 24 k-points, 1 k-point for the optics, 93 empty bands): 80 s on 16 vCPUs (Intel Xeon).", "Together these used 77 vCPU-minutes."]}}